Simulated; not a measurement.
{"formula": "TaSi2", "space_group": "P6_422", "property": "core-level shift in X-ray photoemission", "of": {"line": "Si 2p", "reference": "silicon, in space group 227"}, "method": {"name": "r²SCAN without spin–orbit coupling, with a core electron lifted to the Fermi level on one atom in a supercell of 54 atoms, and the valence electrons relaxed (ΔSCF). Our own script subtracts the reference crystal's result", "program": "VASP 6.6.1, with our DFT code and pydefect 0.10.1 for a charged supercell's images", "known_error": "In our tests on 43 lines of metals it missed the measured shifts by 0.3 eV on average, and Pd's and Pt's in intermetallics were about 0.6 too high."}, "notes": ["The reference is counted from its valence band's top, so the shift is higher than it would be from its Fermi level, by up to its gap. The reference's hole is corrected for its periodic images, and that is subtracted with it.", "A positive shift is a higher binding energy than the reference's. The initial-state part is from the level's depth in the ground state, and the screening part is positive where the hole is screened less well than in the reference. Satellites, vibrations and surfaces are left out.", "The level's depth is from the crystal's own cell, and the screening part from two runs of the supercell with the same settings, with the hole and without. There the hole's atom is a species of its own, and the others may have softer PAW files.", "The reference was calculated at its measured structure."], "structure": {"cell": {"a": 4.779, "c": 6.555}, "sites": [["Ta", "3c", 0.5, 0, 0], ["Si", "6i", 0.1583, 0.3166, 0]], "relaxed_in": "r²SCAN", "starting_structure": "a measured one from the Crystallography Open Database"}, "values": {"binding_energy_from_the_fermi_level_eV": 99.22, "binding_energy_shift_eV": 0.43, "initial_state_part_eV": 0.75, "screening_part_eV": -0.31, "counted_from": "the Fermi level", "reference_counted_from": "the valence band's top"}, "ground_state": {"method": "r²SCAN", "program": "our DFT code", "energy_above_hull_meV_per_atom": 0, "magnetic_order": "none"}, "run_times": {"this_property": ["Our DFT code, r²SCAN DFPT permittivity and Born charges with their ground state (2 atoms, 9×9×9 k-mesh, 9×9×9 k-mesh for the density and further k-points of its own for the field's response): 3 s on 4 vCPUs (AMD EPYC).", "pydefect, image-charge correction: 2 s on 4 vCPUs (AMD EPYC).", "Its runs, timed or not, include those on its reference."]}}